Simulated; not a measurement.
{"formula": "Rb3EuF6", "space_group": "R-3m", "property": "refractive index and optical absorption", "method": {"name": "r²SCAN by independent particles, moved to HSE06's gap, without excitons, local fields, phonons or spin–orbit coupling", "program": "dft", "known_error": "We have no test on magnets, and in our tests on 54 other crystals with direct gaps over 1.2 eV, it missed the refractive index measured below the gap by 3% on average."}, "notes": ["Spin–orbit coupling, which is left out, splits a partly filled f shell, and may change the gap and this spectrum markedly.", "The onsets share the error of HSE06's gap. We have no test on trivalent europium, whose empty 4f level may set the gap, and in our tests on three chalcogenides of divalent europium, whose gaps start from 4f levels, HSE06 was 1 to 1.5 eV narrower than the measured gap.", "Coordinates of k are in the reciprocal axes of the conventional cell.", "The remaining notes are on the crystal's structure and ground state.", "r²SCAN puts Eu's filled 4f levels too high, which narrows the gap of a compound of divalent Eu or closes it, and its volume can be 5% too small. It also binds trivalent Eu too weakly, by about 0.6 eV for each Eu atom beyond its usual error, in our test against measurement.", "Beside the open 4f shell of trivalent Ce, Eu or Yb, the gap in r²SCAN usually opens at the 4f levels, and was 4 to 8 times too narrow in our tests on five oxides.", "r²SCAN can choose the wrong magnetic order, or give one to a crystal that really has none."], "caution": "Some of these results are doubtful; see the notes after them.", "values": {"refractive_index_at_long_wavelengths": 1.35, "electronic_permittivity": 1.82, "refractive_index_at_589_nm": 1.35, "refractive_index_at_589_nm_by_polarisation": {"across c": 1.36, "along c": 1.35}, "birefringence_at_long_wavelengths": 0.006, "birefringence_at_589_nm": 0.006, "abbe_number": 120, "onset_of_direct_absorption_at_1_per_μm_eV": 5.33, "onset_above_band_gap_eV": 0.04, "onset_of_direct_absorption_at_10_per_μm_eV": 8.4, "direct_absorption_at_589_nm_per_μm": 0, "efficiency_of_an_ideal_solar_cell_0.5_μm_thick_by_direct_absorption_percent": 0.0}, "structure": {"cell": {"a": 6.567, "c": 18.866}, "sites": [["Rb", "3a", 0, 0, 0], ["Rb", "6c", 0, 0, 0.2136], ["Eu", "3b", 0, 0, 0.5], ["F", "18h", 0.1655, 0.8345, 0.5626]], "relaxed_in": "r²SCAN", "starting_structure": "a calculated one from the Materials Project"}, "ground_state": {"method": "r²SCAN", "program": "dft", "energy_above_hull_meV_per_atom": 62, "magnetic_order": "ferromagnetic", "kind_of_order_is_decided_in_this_method": false}, "notes_on_the_results": {"notes": ["Every transition is moved up by 4.30 eV, which makes the least direct gap 5.31 eV, as in HSE06. The band gap in HSE06 is 5.29 eV, and without phonons nothing is absorbed between the two.", "The transition across r²SCAN's least direct gap, at the zone-boundary point k = (0, 0, 1.5), is forbidden or nearly so: its Kane energy 2|p|²/m is under 0.01 eV. No transition at that point up to 3.0 eV higher has a mean Kane energy of 1 eV.", "Some polarisation reaches 1 per μm at 5.31 eV, and each has done so by 7.41 eV. But they don't all reach it at once until 7.64 eV. By axis, it is first reached at 7.40 eV across c and 5.31 eV along c.", "Up to 12 eV, the mean ε₂, smoothed by 0.1 eV, has peaks of 0.13 at 7.5 eV and 0.42 at 8.6 eV.", "The shift exceeds the gap that it corrects, so the strength of the absorption near the edge is uncertain. Where that absorption is strong, the index is uncertain too, even at long wavelengths. In a magnet one shift for all transitions is crude, and those within an ion's own shell, which colour many such crystals, are missing. r²SCAN misplaces the f levels of Eu, so the transitions from or to them are unreliable.", "The remaining notes are on the crystal's structure and ground state.", "The crystal's relaxation moved far from the starting structure.", "The crystal's relaxation began in space group Fm-3m with 10 atoms in the primitive cell, and didn't keep that symmetry.", "Another structure of this formula, one from Alexandria in space group C2/m, lies 29 meV per atom below the crystal.", "Its Eu has a moment of about 6 μB, which marks it as trivalent, or nearly so. The real trivalent ion has no moment in its ground state, since its orbital moment, which is left out here, cancels its spin. r²SCAN also puts its one empty majority-spin 4f level at or just above the Fermi level, which closes any real gap or makes it far too narrow.", "The magnetic order is undecided, since the lowest states are too close to rank with confidence."]}, "run_times": {"this_property": ["HSE06 single point with band energies (10 atoms, 50 k-points, bands at 2 k-points, spin-polarised): 43 s on 16 vCPUs (Intel Xeon).", "r²SCAN single point with independent-particle optics (10 atoms, 200 k-points, 102 bands, k·p interpolation between the k-points, spin-polarised): 1.9 min on 4 vCPUs (Intel Xeon).", "r²SCAN single point with independent-particle optics (10 atoms, 200 k-points, 1 k-point for the optics, 28 empty bands, spin-polarised): 84 s on 4 vCPUs (Intel Xeon).", "Together these used 25 vCPU-minutes."]}}